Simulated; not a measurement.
{"formula": "Ag4Zn3Al", "space_group": "I4/mmm", "property": "Bader charges", "method": {"name": "r²SCAN, with Bader's analysis of the density", "program": "our DFT code", "known_error": "In our tests on over 100 crystals, our DFT code's and VASP's mean charges of an element differed by 0.01 e in the median, and by about 0.3 e at most, in perchlorates, where our DFT code's match a calculation with all the electrons."}, "notes": ["Sites are numbered by element in the order of the structure's list, and are given only where an element's atoms differ by 0.05 e or more.", "A Bader charge is not an oxidation state: in a salt it's usually smaller, and in an alloy it also counts how the atoms share the space.", "Our own script averages the atoms' charges, and gives any maximum of the density on a bond between two like atoms of a non-metal or metalloid to those atoms.", "Electrons between the atoms, as in an electride, count as an atom's unless the density has a maximum there."], "caution": "The crystal's structure or ground state is in some doubt; see the notes after the results.", "values": {"mean_charges_e": {"Ag": -0.45, "Zn": 0.24, "Al": 1.09}, "charges_of_unlike_sites_e": {"Zn1": 0.18, "Zn2": 0.27}, "mean_basin_volumes_Å3": {"Ag": 18.4, "Zn": 13.5, "Al": 11.0}}, "structure": {"cell": {"a": 4.136, "c": 14.661}, "sites": [["Ag", "8g", 0, 0.5, 0.1253], ["Zn", "2a", 0, 0, 0], ["Zn", "4e", 0, 0, 0.2497], ["Al", "2b", 0, 0, 0.5]], "relaxed_in": "r²SCAN", "starting_structure": "a calculated one from the Alexandria database"}, "ground_state": {"method": "r²SCAN", "program": "our DFT code", "energy_above_hull_meV_per_atom": 29, "magnetic_order": "none"}, "notes_on_the_results": {"notes": ["The remaining notes are on the crystal's structure and ground state.", "The crystal's relaxation moved far from the starting structure.", "The crystal's relaxation began in space group Immm with 8 atoms in the primitive cell, and ended within 0.03 Å of the higher symmetry of space group I4/mmm."]}, "run_times": {"this_property": ["Our DFT code, r²SCAN single point with Bader charges (8 atoms, 675 k-points): 52 s on 4 vCPUs (Intel Xeon)."]}}